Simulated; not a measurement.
{"subject": "A step of wet etching: the Ge–Si bond of Ge(OH)F₂–SiH₃, attacked in water by HO₂⁻, as an oxidant, with 3 further water molecules", "context": "The cluster is a free molecule that stands for one site of SiGe, with no lattice to hold it. The etchant is met in the SC-1 clean. Clusters and etchants are crossed systematically, so this needn't be a workable etch, and one step's rate isn't a film's etch rate.", "cluster_smiles": "[OH][Ge:1]([F])([F])[SiH3:2]", "etchant_smiles": "[O-:3][OH:4]", "numbered_atoms": "1 is the centre, 2 leaves it, and 3 or an atom like it attacks, and parts from 4. Protons on N, O, S and halogens are free to move, so the names are of the starting forms.", "total_charge": -1, "method": {"search": "A learned potential (OrbMol-v2), with a correction for the solvent that we fitted to DFT, searched at random for the complexes, intermediates and saddles, with protons passing directly or by way of the other molecules. It kept only paths on which the named etchant breaks the named bond, though a water may bind the centre too, and which leave the cluster's other bonds whole. So an attack by another of the molecules, on another bond or on a capping group may be faster. Most of that search ran on a quicker network that we taught to copy the potential, which then refined the lowest. A further search sought only a 1,2-shift, in which the oxidant's O binds one end of the bond, and the other end moves on to it as the oxidant splits. All structures are closed shells, so no path by way of radicals, or of the solid's own electrons and holes, was searched.", "structures_and_vibrations": "B3LYP-D4 in PySCF, in a C-PCM continuum of water with SMD's radii (but at least 2 Å for metals), then converged the lowest candidates, followed each saddle downhill to both its ends by relaxations in short steps, and gave the vibrations, by differences of its forces. Its basis is def2-SVP on H to F, and def2-TZVP on heavier atoms without the main groups' f functions, with diffuse functions on N, chalcogens and halogens. Every structure, vibration and energy here is from DFT or beyond. ", "energies": "Final energies are single points by PySCF, in the def2-TZVPD basis with density fitting, in SMD's continuum of water at 25 °C, with SMD18's radii for Br and I and at least 2 Å for each metal. Elements past Kr have def2's scalar-relativistic core potentials, and there is no other relativity, no spin–orbit coupling and no counterpoise correction. The second continuum is C-PCM, with 1.2 times the van der Waals radii (1.32 Å for H, and at least 2.4 Å for metals) and no surface tensions. The values in a vacuum are on the same structures. There most ions with two or more negative charges don't bind their last electrons, which only the basis holds in. CCSD(T) is a composite estimate of its basis limit in a vacuum, with ωB97M-V's solvation energy added: Hartree–Fock in quadruple zeta, MP2's correlation extrapolated from triple and quadruple zeta (both by PySCF), and Psi4's DLPNO-CCSD(T) less its local MP2 in triple zeta, with its normal cut-offs, but for a tight one on pairs and looser ones on triples. The bases are jun-cc-pV(n+d)Z for H, B to F and Al to Cl, cc-pwCVnZ for the d block, and aug-cc-pwCVnZ less its highest diffuse shell for the heavier p block, with core potentials from Cu on. The d block's outer cores and the heavier p block's d shells are correlated, and other cores are frozen. On 14 small reactions of ours, the local approximation was 0.014 eV (0.6% of their mean size) from canonical CCSD(T) on average, and at most 0.04 eV (3%), and bound every complex a little too weakly.", "charges_and_bond_orders": "Charges, Wiberg's bond orders (both in intrinsic atomic orbitals) and frontier levels are ωB97M-V's in SMD. Atoms are numbered by their lines in that point's own structure, and angles are in degrees.", "free_energies": "A free energy adds to each method's energy the zero-point and thermal terms of a rigid rotor and harmonic oscillator, with Grimme's free-rotor entropy for soft modes, at 1 mol/L. Each state is the lowest arrangement that was found for it, with no symmetry number or entropy of conformers, so values are for one bond. Changes of conformer and of hydrogen bonds, the moves of protons away from an intermediate's centre or within the reactants' and products' complexes, and a metal's uptake of water are all taken to be fast.", "barriers_and_rates": "The barrier is the largest rise in free energy along the path, from the separate reactants, their complex, or any intermediate that is reached before that rise's top. B3LYP-D4, with estimated thermal terms, judges which minima off the path are so reached. But where such a minimum seemed deep enough to raise the barrier, and its way in lay within about 30 kJ/mol of that top, ωB97M-V at 25 °C settles it for all methods. Every method's barrier is along the path that is lowest by ωB97M-V, which needn't be its own lowest. Rates are Eyring's, with no tunnelling or recrossing. The continuum is that of pure water at 25 °C at every temperature, which is a rough stand-in for a hot or concentrated bath, and its own entropy is counted in the energy. Bringing molecules together costs a gas's entropy here, so a barrier from the separate reactants probably grows too fast with temperature, by roughly 15 kJ/mol in 100 K, and these rates give no reliable activation energy."}, "known_errors": "These calculations missed their check against measurements, in every method. On 31 measured rates of molecules in water, ωB97M-V's barriers are 13 kJ/mol (17%) off on average, which is over a hundredfold in rate. It orders 49 of 53 clearly different pairs of molecules' rates rightly, but its differences are about as far off as the measured ones are large. Against 19 etch rates of Si, Ge and their compounds, each taken as one site's barrier, it's 27 kJ/mol (30%) off, and orders only 16 of 21 clear pairs rightly, so it doesn't predict selectivities. Its 22 activation energies are 30 kJ/mol (51%) too low on average. No molecule tested an oxidation, fluoride's attack on Si, or any bond of Si or Ge but Si–O, and nothing tested HfO₂, ZrO₂, a low-k film or any III–V compound but AlN. For bonds of Ge, ωB97M-V rightly makes SiGe slower than Si in TMAH, but with a barrier 40 kJ/mol (46%) too high. That of Ge in H₂O₂ is 57 (83%) too high, which wrongly makes it slower than Si there, though it really etches far faster. In our oxidations by peroxides, ωB97M-V is on average 14 kJ/mol (about 12% of the barrier) above CCSD(T) at 100 highest saddles whose O–O is over 1.7 Å, by up to 49, but on average level with it at 292 shorter ones. So a barrier with a long O–O is probably too high, and its choice between two mechanisms with unlike O–O lengths is unreliable. The products' complex is the lowest oxidised form that was found, which may lie further steps beyond the last saddle. In our own tests, three new searches in place of the one, with an earlier and less thorough way of following them up, moved 102 barriers by 4 kJ/mol (6%) on average, 13 of them by over 10, and by at most 26. Converging and vibrating the structures again in a triple-zeta basis on every atom moved 21 smaller cases' barriers by 1.2 kJ/mol (1.4%) on average, and by at most 4. The forces leave out the grid's response. Adding it, on a finer grid, moved 34 structures' free energies by 0.3 kJ/mol on average (0.4% of a typical barrier), and by at most 3.", "separate_reactants": {"about": "The zero of every level is the cluster alone at 1 mol/L, and the etchant together with its waters at 1 mol/L, each in the continuum. The etchant's waters are arranged as in a further search, for forms with fewer hydrogen bonds, whose softer vibrations lower the free energy. ", "cluster": {"centre": "Ge2", "centre's_charge": 1.45, "centre's_neighbours": [{"atoms": "Ge2–Si5", "group": "SiH₃, which leaves", "length_ang": 2.403, "bond_order": 0.9, "charge": 0.47}, {"atoms": "Ge2–O1", "group": "OH", "length_ang": 1.777, "bond_order": 0.81, "charge": -0.86, "hydrogen_bonds_accepted": 0, "angle_from_the_leaving_atom": 124}, {"atoms": "Ge2–F3", "group": "F", "length_ang": 1.781, "bond_order": 0.61, "charge": -0.59, "hydrogen_bonds_accepted": 0, "angle_from_the_leaving_atom": 113}, {"atoms": "Ge2–F4", "group": "F", "length_ang": 1.774, "bond_order": 0.63, "charge": -0.58, "hydrogen_bonds_accepted": 0, "angle_from_the_leaving_atom": 114}], "highest_filled_eV": -11.091, "lowest_empty_eV": 0.636, "imaginary_modes_counted_as_real_per_cm": ["46i"]}, "etchant_with_its_waters": {"molecules": "HO₂⁻ + 3 H₂O", "highest_filled_eV": -8.871, "imaginary_modes_counted_as_real_per_cm": ["54i"]}}, "mechanism": "oxidation in several steps", "lowest_path_found": [{"point": "the reactants' complex", "molecules": "GeSiH₃OF₂⁻ + H₂O₂ + 3 H₂O", "free_energy_at_25_C_kJ_per_mol": {"ωB97M-V": 0.9, "PBE0-D3(BJ)": -1.7, "r²SCAN-D4": -5.3, "LC-ωPBE-D3(BJ)": 2.9, "ωB97M-V in C-PCM": -12.0}, "energy_without_thermal_terms_by_ωB97M-V_kJ_per_mol": -72.1, "centre": "Ge2", "centre's_charge": 1.38, "centre's_neighbours": [{"atoms": "Ge2–Si5", "group": "SiH₃, which leaves", "length_ang": 2.393, "bond_order": 0.9, "charge": 0.43}, {"atoms": "Ge2–O1", "group": "O", "length_ang": 1.72, "bond_order": 1.01, "charge": -0.96, "hydrogen_bonds_accepted": 3, "angle_from_the_leaving_atom": 126}, {"atoms": "Ge2–F3", "group": "F", "length_ang": 1.806, "bond_order": 0.57, "charge": -0.61, "hydrogen_bonds_accepted": 0, "angle_from_the_leaving_atom": 108}, {"atoms": "Ge2–F4", "group": "F", "length_ang": 1.804, "bond_order": 0.58, "charge": -0.61, "hydrogen_bonds_accepted": 0, "angle_from_the_leaving_atom": 108}], "imaginary_modes_counted_as_real_per_cm": ["29i"]}, {"point": "saddle 1", "what": "Between the two ends of its descents, Ge2–O7 forms, H11 moves from O9 to O1 and H19 moves from O6 to O9.", "unstable_mode_per_cm": "294i", "that_mode_mostly_changes": ["O9–H11", "O1–H11", "O9–H19"], "free_energy_at_25_C_kJ_per_mol": {"ωB97M-V": 28.8, "PBE0-D3(BJ)": 25.4, "r²SCAN-D4": 14.7, "LC-ωPBE-D3(BJ)": 31.5, "ωB97M-V in C-PCM": 18.5}, "energy_without_thermal_terms_by_ωB97M-V_kJ_per_mol": -38.5, "centre": "Ge2", "centre's_charge": 1.4, "centre's_neighbours": [{"atoms": "Ge2–Si5", "group": "SiH₃, which leaves", "length_ang": 2.388, "bond_order": 0.9, "charge": 0.44}, {"atoms": "Ge2–O1", "group": "OH", "length_ang": 1.742, "bond_order": 0.92, "charge": -0.94, "hydrogen_bonds_accepted": 0, "angle_from_the_leaving_atom": 127}, {"atoms": "Ge2–F3", "group": "F", "length_ang": 1.796, "bond_order": 0.58, "charge": -0.6, "hydrogen_bonds_accepted": 0, "angle_from_the_leaving_atom": 112}, {"atoms": "Ge2–F4", "group": "F", "length_ang": 1.806, "bond_order": 0.57, "charge": -0.61, "hydrogen_bonds_accepted": 0, "angle_from_the_leaving_atom": 108}, {"atoms": "Ge2–O7", "group": "OH(O)", "length_ang": 2.785, "bond_order": 0.08, "charge": -0.43, "hydrogen_bonds_accepted": 0, "angle_from_the_leaving_atom": 72}], "other_changing_bonds": [{"atoms": "O1–H11", "length_ang": 1.107, "bond_order": 0.53}, {"atoms": "O6–H19", "length_ang": 1.084, "bond_order": 0.57}, {"atoms": "O9–H11", "length_ang": 1.349, "bond_order": 0.32}, {"atoms": "O9–H19", "length_ang": 1.389, "bond_order": 0.29}]}, {"point": "intermediate 1", "what": "an adduct", "molecules": "GeSiH₅O₃F₂⁻ + 3 H₂O", "free_energy_at_25_C_kJ_per_mol": {"ωB97M-V": 20.2, "PBE0-D3(BJ)": 24.8, "r²SCAN-D4": 12.2, "LC-ωPBE-D3(BJ)": 28.9, "ωB97M-V in C-PCM": 10.8}, "energy_without_thermal_terms_by_ωB97M-V_kJ_per_mol": -64.1, "centre": "Ge2", "centre's_charge": 1.39, "centre's_neighbours": [{"atoms": "Ge2–Si5", "group": "SiH₃, which leaves", "length_ang": 2.399, "bond_order": 0.9, "charge": 0.43}, {"atoms": "Ge2–O1", "group": "OH", "length_ang": 1.787, "bond_order": 0.79, "charge": -0.9, "hydrogen_bonds_accepted": 0, "angle_from_the_leaving_atom": 126}, {"atoms": "Ge2–F3", "group": "F", "length_ang": 1.799, "bond_order": 0.58, "charge": -0.6, "hydrogen_bonds_accepted": 0, "angle_from_the_leaving_atom": 125}, {"atoms": "Ge2–F4", "group": "F", "length_ang": 1.847, "bond_order": 0.51, "charge": -0.65, "hydrogen_bonds_accepted": 0, "angle_from_the_leaving_atom": 99}, {"atoms": "Ge2–O7", "group": "OH(O)", "length_ang": 2.183, "bond_order": 0.29, "charge": -0.41, "hydrogen_bonds_accepted": 0, "angle_from_the_leaving_atom": 85}]}, {"point": "held point 1", "what": "No lower saddle was found for this part, in which Si5–O6 forms, Ge2–Si5 breaks and Ge2–O7 breaks. In its place this is the structure relaxed with Si5–O6 held apart, from which DFT falls to the bonded side when it's let go.", "force_left_on_that_bond_eV_per_ang": 0.03, "free_energy_at_25_C_kJ_per_mol": {"ωB97M-V": 20.6, "PBE0-D3(BJ)": 24.3, "r²SCAN-D4": 15.8, "LC-ωPBE-D3(BJ)": 26.9, "ωB97M-V in C-PCM": 12.8}, "energy_without_thermal_terms_by_ωB97M-V_kJ_per_mol": -49.6, "centre": "Ge2", "centre's_charge": 1.4, "centre's_neighbours": [{"atoms": "Ge2–Si5", "group": "SiH₃, which leaves", "length_ang": 2.397, "bond_order": 0.9, "charge": 0.45}, {"atoms": "Ge2–O1", "group": "OH", "length_ang": 1.771, "bond_order": 0.82, "charge": -0.89, "hydrogen_bonds_accepted": 0, "angle_from_the_leaving_atom": 127}, {"atoms": "Ge2–F3", "group": "F", "length_ang": 1.814, "bond_order": 0.56, "charge": -0.62, "hydrogen_bonds_accepted": 0, "angle_from_the_leaving_atom": 104}, {"atoms": "Ge2–F4", "group": "F", "length_ang": 1.788, "bond_order": 0.6, "charge": -0.59, "hydrogen_bonds_accepted": 0, "angle_from_the_leaving_atom": 119}, {"atoms": "Ge2–O7", "group": "OH(O)", "length_ang": 2.517, "bond_order": 0.15, "charge": -0.43, "hydrogen_bonds_accepted": 0, "angle_from_the_leaving_atom": 83}], "other_changing_bonds": [{"atoms": "Si5–O6", "length_ang": 3.369, "bond_order": 0}]}, {"point": "intermediate 2", "what": "an intermediate with the bond broken and nothing in its place", "molecules": "GeHOF₂⁻ + SiH₄O₂ + 3 H₂O", "free_energy_at_25_C_kJ_per_mol": {"ωB97M-V": -97.0, "PBE0-D3(BJ)": -77.2, "r²SCAN-D4": -85.7, "LC-ωPBE-D3(BJ)": -60.5, "ωB97M-V in C-PCM": -111.9}, "energy_without_thermal_terms_by_ωB97M-V_kJ_per_mol": -179.4, "centre": "Ge2", "centre's_charge": 0.92, "centre's_neighbours": [{"atoms": "Ge2–Si5", "group": "SiH₃(O), which leaves", "length_ang": 5.181, "bond_order": 0, "charge": 1.01}, {"atoms": "Ge2–O1", "group": "OH", "length_ang": 1.89, "bond_order": 0.71, "charge": -0.86, "hydrogen_bonds_accepted": 1, "angle_from_the_leaving_atom": 48}, {"atoms": "Ge2–F3", "group": "F", "length_ang": 1.901, "bond_order": 0.53, "charge": -0.61, "hydrogen_bonds_accepted": 1, "angle_from_the_leaving_atom": 49}, {"atoms": "Ge2–F4", "group": "F", "length_ang": 1.898, "bond_order": 0.53, "charge": -0.62, "hydrogen_bonds_accepted": 1, "angle_from_the_leaving_atom": 107}]}, {"point": "saddle 2", "what": "Between the two ends of its descents, Ge2–O6 forms, Ge2–O7 forms and O6–O7 breaks.", "unstable_mode_per_cm": "446i", "that_mode_mostly_changes": ["O6–O7", "Ge2–O7"], "free_energy_at_25_C_kJ_per_mol": {"ωB97M-V": -27.9, "PBE0-D3(BJ)": -25.3, "r²SCAN-D4": -62.0, "LC-ωPBE-D3(BJ)": 19.7, "ωB97M-V in C-PCM": -41.2}, "energy_without_thermal_terms_by_ωB97M-V_kJ_per_mol": -99.1, "centre": "Ge2", "centre's_charge": 1.0, "centre's_neighbours": [{"atoms": "Ge2–Si5", "group": "SiH₃(O), which leaves", "length_ang": 4.577, "bond_order": 0, "charge": 1.02}, {"atoms": "Ge2–O1", "group": "OH", "length_ang": 1.857, "bond_order": 0.73, "charge": -0.92, "hydrogen_bonds_accepted": 0, "angle_from_the_leaving_atom": 78}, {"atoms": "Ge2–F3", "group": "F", "length_ang": 1.899, "bond_order": 0.5, "charge": -0.62, "hydrogen_bonds_accepted": 1, "angle_from_the_leaving_atom": 112}, {"atoms": "Ge2–F4", "group": "F", "length_ang": 1.87, "bond_order": 0.53, "charge": -0.65, "hydrogen_bonds_accepted": 0, "angle_from_the_leaving_atom": 155}, {"atoms": "Ge2–O7", "group": "OH(O)", "length_ang": 2.315, "bond_order": 0.33, "charge": -0.42, "hydrogen_bonds_accepted": 0, "angle_from_the_leaving_atom": 21}], "other_changing_bonds": [{"atoms": "O6–O7", "length_ang": 1.662, "bond_order": 0.77}]}, {"point": "the products' complex", "molecules": "GeSiH₅O₃F₂⁻ + 3 H₂O", "free_energy_at_25_C_kJ_per_mol": {"ωB97M-V": -498.5, "PBE0-D3(BJ)": -473.3, "r²SCAN-D4": -492.3, "LC-ωPBE-D3(BJ)": -491.1, "ωB97M-V in C-PCM": -507.4}, "energy_without_thermal_terms_by_ωB97M-V_kJ_per_mol": -585.9, "centre": "Ge2", "centre's_charge": 1.8, "centre's_neighbours": [{"atoms": "Ge2–Si5", "group": "SiH₃(O), which leaves", "length_ang": 3.127, "bond_order": 0, "charge": 1.02}, {"atoms": "Ge2–O1", "group": "OH", "length_ang": 1.793, "bond_order": 0.75, "charge": -0.88, "hydrogen_bonds_accepted": 0}, {"atoms": "Ge2–F3", "group": "F", "length_ang": 1.857, "bond_order": 0.48, "charge": -0.64, "hydrogen_bonds_accepted": 0}, {"atoms": "Ge2–F4", "group": "F", "length_ang": 1.863, "bond_order": 0.47, "charge": -0.62, "hydrogen_bonds_accepted": 1}, {"atoms": "Ge2–O6", "group": "O(Si)", "length_ang": 1.791, "bond_order": 0.69, "charge": -0.99, "hydrogen_bonds_accepted": 0}, {"atoms": "Ge2–O9", "group": "OH", "length_ang": 1.806, "bond_order": 0.7, "charge": -0.84, "hydrogen_bonds_accepted": 1}]}], "barrier": {"at_25_C_kJ_per_mol": {"ωB97M-V": 84.5, "PBE0-D3(BJ)": 68.7, "r²SCAN-D4": 38.4, "LC-ωPBE-D3(BJ)": 98.3, "ωB97M-V in C-PCM": 84.6}, "range_over_the_methods_kJ_per_mol": 59.9, "that_range_as_percent_of_ωB97M-V's_barrier": 71, "by_ωB97M-V_it_runs": "from intermediate 4, a side well that is reached more easily than that top, to saddle 2", "its_parts_by_ωB97M-V_kJ_per_mol": {"energy_in_a_vacuum": 127.9, "the_continuum": -34.1, "zero_point_energy": -8.8, "thermal_enthalpy": 1.3, "minus_T_times_entropy": -1.8}, "the_same_rise_by_the_structures'_B3LYP-D4_kJ_per_mol": 66.2}, "rates": [{"celsius": 25, "barrier_by_ωB97M-V_kJ_per_mol": 84.5, "log10_of_the_rate_per_second_with_1_mol_per_L_of_etchant": {"ωB97M-V": -2.0, "PBE0-D3(BJ)": 0.8, "r²SCAN-D4": 6.1, "LC-ωPBE-D3(BJ)": -4.4, "ωB97M-V in C-PCM": -2.0}}, {"celsius": 80, "barrier_by_ωB97M-V_kJ_per_mol": 83.9, "log10_of_the_rate_per_second_with_1_mol_per_L_of_etchant": {"ωB97M-V": 0.5, "PBE0-D3(BJ)": 2.8, "r²SCAN-D4": 7.3, "LC-ωPBE-D3(BJ)": -1.6, "ωB97M-V in C-PCM": 0.4}}], "another_path": {"mechanism": "oxidation in several steps", "points": ["the reactants' complex", "saddle 1", "intermediate 1", "held point 1", "intermediate 2", {"point": "saddle 3", "what": "Between the two ends of its descents, Si5–O10 forms and H11 moves from O10 to O1.", "unstable_mode_per_cm": "652i", "that_mode_mostly_changes": ["O1–H11", "O10–H11"], "free_energy_at_25_C_kJ_per_mol": {"ωB97M-V": -49.6, "PBE0-D3(BJ)": -35.3, "r²SCAN-D4": -48.4, "LC-ωPBE-D3(BJ)": -16.8, "ωB97M-V in C-PCM": -65.8}, "energy_without_thermal_terms_by_ωB97M-V_kJ_per_mol": -131.1, "centre": "Ge2", "centre's_charge": 0.94, "centre's_neighbours": [{"atoms": "Ge2–Si5", "group": "SiH₃(O)(O), which leaves", "length_ang": 5.478, "bond_order": 0, "charge": 1.01}, {"atoms": "Ge2–O1", "group": "OH", "length_ang": 1.939, "bond_order": 0.61, "charge": -0.78, "hydrogen_bonds_accepted": 1, "angle_from_the_leaving_atom": 22}, {"atoms": "Ge2–F3", "group": "F", "length_ang": 1.861, "bond_order": 0.58, "charge": -0.64, "hydrogen_bonds_accepted": 0, "angle_from_the_leaving_atom": 78}, {"atoms": "Ge2–F4", "group": "F", "length_ang": 1.901, "bond_order": 0.53, "charge": -0.62, "hydrogen_bonds_accepted": 1, "angle_from_the_leaving_atom": 76}], "other_changing_bonds": [{"atoms": "O1–H11", "length_ang": 1.231, "bond_order": 0.41}, {"atoms": "Si5–O10", "length_ang": 1.997, "bond_order": 0.33}, {"atoms": "O10–H11", "length_ang": 1.188, "bond_order": 0.44}]}, {"point": "intermediate 3", "what": "an intermediate with the bond broken and nothing in its place", "molecules": "GeH₂OF₂ + SiH₅O₃⁻ + 2 H₂O", "free_energy_at_25_C_kJ_per_mol": {"ωB97M-V": -75.6, "PBE0-D3(BJ)": -54.1, "r²SCAN-D4": -63.3, "LC-ωPBE-D3(BJ)": -39.8, "ωB97M-V in C-PCM": -86.8}, "energy_without_thermal_terms_by_ωB97M-V_kJ_per_mol": -160.0, "centre": "Ge2", "centre's_charge": 0.98, "centre's_neighbours": [{"atoms": "Ge2–Si5", "group": "SiH₃(O)(O), which leaves", "length_ang": 4.865, "bond_order": 0, "charge": 1.03}, {"atoms": "Ge2–O1", "group": "OH₂", "length_ang": 2.006, "bond_order": 0.53, "charge": -0.71, "hydrogen_bonds_accepted": 0, "angle_from_the_leaving_atom": 51}, {"atoms": "Ge2–F3", "group": "F", "length_ang": 1.89, "bond_order": 0.55, "charge": -0.6, "hydrogen_bonds_accepted": 1, "angle_from_the_leaving_atom": 60}, {"atoms": "Ge2–F4", "group": "F", "length_ang": 1.849, "bond_order": 0.6, "charge": -0.63, "hydrogen_bonds_accepted": 0, "angle_from_the_leaving_atom": 55}]}, {"point": "saddle 4", "what": "Between the two ends of its descents, Si5–O6 breaks and H11 moves from O1 to O6.", "unstable_mode_per_cm": "494i", "that_mode_mostly_changes": ["O6–H11", "O1–H11"], "free_energy_at_25_C_kJ_per_mol": {"ωB97M-V": -81.8, "PBE0-D3(BJ)": -62.2, "r²SCAN-D4": -72.6, "LC-ωPBE-D3(BJ)": -48.7, "ωB97M-V in C-PCM": -95.4}, "energy_without_thermal_terms_by_ωB97M-V_kJ_per_mol": -156.5, "note": "By ωB97M-V, with the thermal terms, it lies under a neighbouring minimum, and so is no barrier from that side.", "centre": "Ge2", "centre's_charge": 0.95, "centre's_neighbours": [{"atoms": "Ge2–Si5", "group": "SiH₃(O)(O), which leaves", "length_ang": 4.828, "bond_order": 0, "charge": 1.02}, {"atoms": "Ge2–O1", "group": "OH₂", "length_ang": 1.958, "bond_order": 0.59, "charge": -0.76, "hydrogen_bonds_accepted": 0, "angle_from_the_leaving_atom": 50}, {"atoms": "Ge2–F3", "group": "F", "length_ang": 1.904, "bond_order": 0.53, "charge": -0.61, "hydrogen_bonds_accepted": 1, "angle_from_the_leaving_atom": 60}, {"atoms": "Ge2–F4", "group": "F", "length_ang": 1.856, "bond_order": 0.59, "charge": -0.64, "hydrogen_bonds_accepted": 0, "angle_from_the_leaving_atom": 57}], "other_changing_bonds": [{"atoms": "O1–H11", "length_ang": 1.166, "bond_order": 0.47}, {"atoms": "Si5–O6", "length_ang": 2.067, "bond_order": 0.32}, {"atoms": "O6–H11", "length_ang": 1.257, "bond_order": 0.38}]}, {"point": "intermediate 4", "what": "an intermediate with the bond broken and nothing in its place", "molecules": "GeHOF₂⁻ + SiH₄O + H₂O₂ + 2 H₂O", "free_energy_at_25_C_kJ_per_mol": {"ωB97M-V": -112.4, "PBE0-D3(BJ)": -94.0, "r²SCAN-D4": -100.4, "LC-ωPBE-D3(BJ)": -78.6, "ωB97M-V in C-PCM": -125.8}, "energy_without_thermal_terms_by_ωB97M-V_kJ_per_mol": -192.9, "centre": "Ge2", "centre's_charge": 0.93, "centre's_neighbours": [{"atoms": "Ge2–Si5", "group": "SiH₃(O), which leaves", "length_ang": 5.207, "bond_order": 0, "charge": 1.03}, {"atoms": "Ge2–O1", "group": "OH", "length_ang": 1.901, "bond_order": 0.68, "charge": -0.84, "hydrogen_bonds_accepted": 1, "angle_from_the_leaving_atom": 28}, {"atoms": "Ge2–F3", "group": "F", "length_ang": 1.902, "bond_order": 0.53, "charge": -0.61, "hydrogen_bonds_accepted": 1, "angle_from_the_leaving_atom": 106}, {"atoms": "Ge2–F4", "group": "F", "length_ang": 1.89, "bond_order": 0.54, "charge": -0.61, "hydrogen_bonds_accepted": 1, "angle_from_the_leaving_atom": 66}]}, {"point": "saddle 5", "what": "Between the two ends of its descents, Ge2–O7 forms, O6–O7 breaks and H11 moves from O10 to O6.", "unstable_mode_per_cm": "477i", "that_mode_mostly_changes": ["O6–O7", "Ge2–O7"], "free_energy_at_25_C_kJ_per_mol": {"ωB97M-V": -21.6, "PBE0-D3(BJ)": -23.1, "r²SCAN-D4": -68.4, "LC-ωPBE-D3(BJ)": 29.6, "ωB97M-V in C-PCM": -32.9}, "energy_without_thermal_terms_by_ωB97M-V_kJ_per_mol": -98.0, "centre": "Ge2", "centre's_charge": 1.04, "centre's_neighbours": [{"atoms": "Ge2–Si5", "group": "SiH₃(O), which leaves", "length_ang": 4.738, "bond_order": 0, "charge": 1.03}, {"atoms": "Ge2–O1", "group": "OH", "length_ang": 1.868, "bond_order": 0.69, "charge": -0.92, "hydrogen_bonds_accepted": 0, "angle_from_the_leaving_atom": 140}, {"atoms": "Ge2–F3", "group": "F", "length_ang": 1.863, "bond_order": 0.54, "charge": -0.62, "hydrogen_bonds_accepted": 1, "angle_from_the_leaving_atom": 119}, {"atoms": "Ge2–F4", "group": "F", "length_ang": 1.874, "bond_order": 0.52, "charge": -0.61, "hydrogen_bonds_accepted": 1, "angle_from_the_leaving_atom": 62}, {"atoms": "Ge2–O7", "group": "OH(O)", "length_ang": 2.242, "bond_order": 0.38, "charge": -0.43, "hydrogen_bonds_accepted": 0, "angle_from_the_leaving_atom": 46}], "other_changing_bonds": [{"atoms": "O6–O7", "length_ang": 1.695, "bond_order": 0.73}]}, "the products' complex"], "barrier_at_25_C_kJ_per_mol": {"ωB97M-V": 90.8, "PBE0-D3(BJ)": 70.9, "r²SCAN-D4": 37.3, "LC-ωPBE-D3(BJ)": 108.2, "ωB97M-V in C-PCM": 92.9}}, "a_third_path": {"mechanism": "oxidation in several steps", "points": ["the reactants' complex", {"point": "saddle 6", "what": "Between the two ends of its descents, Ge2–O6 forms, H17 moves from O10 to O8, H18 moves from O6 to O9 and H21 moves from O9 to O10.", "unstable_mode_per_cm": "276i", "that_mode_mostly_changes": ["O10–H21", "O9–H21"], "free_energy_at_25_C_kJ_per_mol": {"ωB97M-V": 35.5, "PBE0-D3(BJ)": 29.4, "r²SCAN-D4": 16.5, "LC-ωPBE-D3(BJ)": 37.3, "ωB97M-V in C-PCM": 20.4}, "energy_without_thermal_terms_by_ωB97M-V_kJ_per_mol": -35.5, "centre": "Ge2", "centre's_charge": 1.39, "centre's_neighbours": [{"atoms": "Ge2–Si5", "group": "SiH₃, which leaves", "length_ang": 2.398, "bond_order": 0.9, "charge": 0.43}, {"atoms": "Ge2–O1", "group": "OH", "length_ang": 1.78, "bond_order": 0.8, "charge": -0.89, "hydrogen_bonds_accepted": 0, "angle_from_the_leaving_atom": 127}, {"atoms": "Ge2–F3", "group": "F", "length_ang": 1.838, "bond_order": 0.52, "charge": -0.64, "hydrogen_bonds_accepted": 0, "angle_from_the_leaving_atom": 100}, {"atoms": "Ge2–F4", "group": "F", "length_ang": 1.795, "bond_order": 0.58, "charge": -0.6, "hydrogen_bonds_accepted": 0, "angle_from_the_leaving_atom": 122}, {"atoms": "Ge2–O6", "group": "OH(O)", "length_ang": 2.234, "bond_order": 0.27, "charge": -0.41, "hydrogen_bonds_accepted": 0, "angle_from_the_leaving_atom": 86}], "other_changing_bonds": [{"atoms": "O6–H18", "length_ang": 1.075, "bond_order": 0.57}, {"atoms": "O8–H17", "length_ang": 1.049, "bond_order": 0.62}, {"atoms": "O9–H18", "length_ang": 1.406, "bond_order": 0.27}, {"atoms": "O9–H21", "length_ang": 1.107, "bond_order": 0.54}, {"atoms": "O10–H17", "length_ang": 1.474, "bond_order": 0.24}, {"atoms": "O10–H21", "length_ang": 1.352, "bond_order": 0.32}]}, {"point": "intermediate 5", "what": "an adduct", "molecules": "GeSiH₅O₃F₂⁻ + 3 H₂O", "free_energy_at_25_C_kJ_per_mol": {"ωB97M-V": -25.3, "PBE0-D3(BJ)": -21.0, "r²SCAN-D4": -31.3, "LC-ωPBE-D3(BJ)": -17.8, "ωB97M-V in C-PCM": -36.8}, "energy_without_thermal_terms_by_ωB97M-V_kJ_per_mol": -109.2, "centre": "Ge2", "centre's_charge": 1.36, "centre's_neighbours": [{"atoms": "Ge2–Si5", "group": "SiH₃, which leaves", "length_ang": 2.388, "bond_order": 0.91, "charge": 0.43}, {"atoms": "Ge2–O1", "group": "OH", "length_ang": 1.815, "bond_order": 0.72, "charge": -0.84, "hydrogen_bonds_accepted": 1, "angle_from_the_leaving_atom": 124}, {"atoms": "Ge2–F3", "group": "F", "length_ang": 1.949, "bond_order": 0.4, "charge": -0.64, "hydrogen_bonds_accepted": 1, "angle_from_the_leaving_atom": 90}, {"atoms": "Ge2–F4", "group": "F", "length_ang": 1.884, "bond_order": 0.46, "charge": -0.62, "hydrogen_bonds_accepted": 1, "angle_from_the_leaving_atom": 97}, {"atoms": "Ge2–O6", "group": "O(O)", "length_ang": 1.866, "bond_order": 0.65, "charge": -0.52, "hydrogen_bonds_accepted": 0, "angle_from_the_leaving_atom": 124}]}, {"point": "saddle 7", "what": "Between the two ends of its descents, Si5–O7 forms, Ge2–Si5 breaks, O6–O7 breaks, H16 moves from O1 to O10 and H19 moves from O10 to O6.", "unstable_mode_per_cm": "112i", "that_mode_mostly_changes": ["Si5–O7"], "free_energy_at_25_C_kJ_per_mol": {"ωB97M-V": 24.8, "PBE0-D3(BJ)": 25.7, "r²SCAN-D4": 11.3, "LC-ωPBE-D3(BJ)": 42.2, "ωB97M-V in C-PCM": 10.8}, "energy_without_thermal_terms_by_ωB97M-V_kJ_per_mol": -53.1, "centre": "Ge2", "centre's_charge": 1.37, "centre's_neighbours": [{"atoms": "Ge2–Si5", "group": "SiH₃(O), which leaves", "length_ang": 2.452, "bond_order": 0.75, "charge": 0.52}, {"atoms": "Ge2–O1", "group": "OH", "length_ang": 1.795, "bond_order": 0.77, "charge": -0.9, "hydrogen_bonds_accepted": 0, "angle_from_the_leaving_atom": 129}, {"atoms": "Ge2–F3", "group": "F", "length_ang": 1.84, "bond_order": 0.51, "charge": -0.64, "hydrogen_bonds_accepted": 0, "angle_from_the_leaving_atom": 108}, {"atoms": "Ge2–F4", "group": "F", "length_ang": 1.809, "bond_order": 0.57, "charge": -0.61, "hydrogen_bonds_accepted": 0, "angle_from_the_leaving_atom": 120}, {"atoms": "Ge2–O7", "group": "O(O)(Si)", "length_ang": 2.077, "bond_order": 0.41, "charge": -0.57, "hydrogen_bonds_accepted": 0, "angle_from_the_leaving_atom": 55}], "other_changing_bonds": [{"atoms": "Si5–O7", "length_ang": 2.132, "bond_order": 0.27}, {"atoms": "O6–O7", "length_ang": 1.5, "bond_order": 0.89}]}, "the products' complex"], "barrier_at_25_C_kJ_per_mol": {"ωB97M-V": 137.2, "PBE0-D3(BJ)": 119.7, "r²SCAN-D4": 111.7, "LC-ωPBE-D3(BJ)": 120.8, "ωB97M-V in C-PCM": 136.6}}, "net_reaction": {"about": "That bond's reaction with the neutral reagent, between separate molecules in the continuum with no explicit water, each at 1 mol/L but for water, which is pure. The path's own products may differ from these, as by taking up water. Against eight measured equilibria, ωB97M-V's net reactions are 28 kJ/mol (109%) too favourable for the four in which HF replaces a borate's OH, and 6 (47%) off on average for the rest.", "smiles": "OO + [OH][Ge]([F])([F])[SiH3] >> O + [OH][Ge]([F])([F])[O][SiH3]", "free_energy_at_25_C_kJ_per_mol": {"ωB97M-V": -415.4, "PBE0-D3(BJ)": -397.9, "r²SCAN-D4": -409.7, "LC-ωPBE-D3(BJ)": -413.6, "CCSD(T)": -427.2, "ωB97M-V in C-PCM": -417.1}, "energy_without_thermal_terms_by_ωB97M-V_kJ_per_mol": -432.0}, "other_saddles_or_held_points": {"about": "These are the structures' own B3LYP-D4 energies, with no thermal terms, above the reactants' complex. None is on the paths above.", "list": [{"between": ["intermediate 2", "an intermediate with the bond whole"], "is_a_saddle": false, "energy_kJ_per_mol": -4.2, "changing_bonds_ang": ["Ge–O 3.46"]}, {"between": ["intermediate 5", "an intermediate with the bond whole"], "is_a_saddle": true, "energy_kJ_per_mol": 18.1, "changing_bonds_ang": ["Ge–O 2.63", "Si–O 2.35"]}, {"between": ["intermediate 5", "intermediate 2"], "is_a_saddle": true, "energy_kJ_per_mol": 19.4, "changing_bonds_ang": ["Ge–Si 2.38", "Ge–O 2.50", "Si–O 2.26"]}, {"between": ["the products' complex", "an adduct"], "is_a_saddle": false, "energy_kJ_per_mol": 31.3, "changing_bonds_ang": ["Si–O 3.37"]}]}, "starts_in_the_search": 13538, "series": ["Ge–SiH₃, with OH or F on the centre, in which what changes is the number of F groups on the centre", "Ge(OH)F₂–SiH₃ with each etchant"], "structures_ang": {"the separate cluster": ["O -1.035 1.188 -1.608", "Ge 0.016 -0.058 -0.899", "F -0.536 -1.577 -1.648", "F 1.486 0.200 -1.857", "Si 0.407 -0.277 1.462", "H -1.753 1.467 -1.014", "H 0.933 1.030 1.906", "H -0.906 -0.601 2.056", "H 1.389 -1.372 1.602"], "the reactants' complex": ["O 0.635 -0.538 0.884", "Ge -0.310 0.803 1.400", "F 0.661 2.289 1.068", "F -0.210 0.859 3.201", "Si -2.575 1.240 0.760", "O -1.734 -1.189 -1.059", "O -0.775 -2.160 -0.582", "O 2.047 -0.046 -1.328", "O -0.200 0.115 -2.854", "O 2.738 -1.309 2.354", "H -0.203 -1.592 0.035", "H -3.400 0.065 1.111", "H -2.607 1.557 -0.682", "H -2.995 2.419 1.556", "H 1.954 -1.007 1.815", "H 1.563 -0.205 -0.466", "H 2.511 0.795 -1.205", "H -1.225 -0.717 -1.776", "H 0.667 0.090 -2.370", "H -0.049 -0.385 -3.671", "H 3.507 -1.085 1.809"], "saddle 1": ["O -2.029 -1.009 0.653", "Ge -0.731 -1.312 1.775", "F -0.453 0.205 2.695", "F -1.605 -2.167 3.104", "Si 1.294 -2.501 1.345", "O 0.909 0.114 -1.276", "O 0.886 0.280 0.160", "O 0.651 2.637 -2.300", "O -1.338 -0.827 -1.697", "O -0.335 2.706 0.277", "H -1.726 -0.919 -0.408", "H 1.174 -3.831 1.987", "H 2.399 -1.727 1.952", "H 1.439 -2.635 -0.118", "H 0.425 1.156 0.280", "H 0.845 1.706 -2.017", "H 1.518 3.057 -2.407", "H -1.876 -0.137 -2.113", "H -0.071 -0.296 -1.491", "H -1.299 2.604 0.257", "H -0.077 2.894 -0.657"], "intermediate 1": ["O -2.005 -0.904 0.837", "Ge -0.474 -1.121 1.732", "F -0.428 0.125 3.029", "F -1.219 -2.321 2.921", "Si 1.415 -2.423 1.030", "O 0.927 -0.024 -0.646", "O 0.473 0.512 0.634", "O 1.139 2.203 -2.056", "O -1.369 -0.428 -1.790", "O -0.872 2.650 -0.226", "H -1.859 -0.676 -0.116", "H 1.517 -3.533 2.012", "H 2.652 -1.617 1.079", "H 1.158 -2.997 -0.308", "H -0.125 1.281 0.394", "H 1.174 1.336 -1.544", "H 1.965 2.663 -1.844", "H -1.668 0.436 -2.108", "H -0.435 -0.266 -1.422", "H -1.725 2.412 -0.622", "H -0.239 2.692 -0.984"], "held point 1": ["O 2.721 0.332 0.771", "Ge 1.482 1.548 1.113", "F 2.448 2.507 2.312", "F 1.599 2.808 -0.151", "Si -0.625 1.213 2.207", "O -0.474 -0.658 -0.590", "O 0.286 0.557 -0.867", "O -0.525 -1.760 -3.017", "O -3.057 -0.027 -0.730", "O 1.552 -2.048 0.256", "H 2.340 -0.564 0.552", "H -1.689 1.693 1.305", "H -0.749 -0.225 2.523", "H -0.564 2.022 3.446", "H -0.384 1.178 -1.204", "H -1.085 -2.546 -2.945", "H -0.518 -1.369 -2.094", "H -3.320 -0.309 -1.618", "H -2.088 -0.267 -0.666", "H 1.931 -2.500 -0.513", "H 0.720 -1.584 -0.090"], "intermediate 2": ["O -0.082 -0.916 2.081", "Ge 1.608 -0.296 2.657", "F 2.200 -0.018 0.872", "F 1.006 1.502 2.752", "Si -0.054 -2.245 -1.847", "O -0.900 -0.779 -1.840", "O -0.185 0.146 -2.708", "O -2.007 0.238 0.573", "O 1.094 1.613 -0.973", "O -0.663 2.627 0.901", "H -0.340 -1.713 2.570", "H 1.318 -2.042 -1.335", "H -0.018 -2.792 -3.222", "H -0.864 -3.088 -0.942", "H 0.448 2.086 -0.392", "H -1.342 -0.208 1.160", "H -1.265 1.853 0.772", "H -1.727 -0.030 -0.325", "H 1.549 1.002 -0.350", "H 0.300 0.732 -2.032", "H -0.075 2.328 1.628"], "saddle 2": ["O 2.341 -0.625 2.546", "Ge 2.185 -1.090 0.755", "F 2.914 0.522 0.064", "F 3.866 -1.908 0.768", "Si -2.197 -0.603 1.983", "O -1.449 0.385 0.865", "O -0.037 -0.456 0.619", "O 2.023 0.940 -2.462", "O -2.510 1.080 -1.599", "O -0.276 -0.541 -2.026", "H -1.051 0.059 -2.105", "H -1.362 -0.755 3.198", "H -3.462 0.101 2.319", "H -2.495 -1.938 1.413", "H 1.848 1.885 -2.588", "H 2.394 0.869 -1.553", "H -2.385 2.028 -1.757", "H 1.480 -0.339 2.890", "H -2.197 0.930 -0.678", "H -0.136 -0.555 -0.387", "H 0.507 0.011 -2.267"], "the products' complex": ["O 0.733 3.386 -0.362", "Ge 0.149 1.709 -0.117", "F 0.514 1.789 1.702", "F -0.264 1.640 -1.932", "Si 2.193 -0.485 0.771", "O 1.278 0.335 -0.329", "O -1.063 -0.880 -2.811", "O -1.721 -1.109 1.564", "O -1.569 1.335 0.296", "O -0.956 -2.606 -0.612", "H 1.045 3.747 0.484", "H 3.221 0.387 1.393", "H 1.367 -1.099 1.839", "H 2.877 -1.565 0.018", "H -0.762 -0.002 -2.507", "H -1.002 -1.113 2.214", "H -1.197 -2.104 0.206", "H -1.691 -0.207 1.165", "H -2.094 1.246 -0.516", "H -0.063 -2.943 -0.446", "H -0.996 -1.460 -2.019"], "saddle 3": ["O 1.231 1.302 0.437", "Ge 1.879 2.444 -0.989", "F 3.157 1.161 -1.414", "F 0.649 1.741 -2.256", "Si -0.127 -2.041 1.431", "O -1.223 -2.224 0.099", "O -0.888 -1.755 -1.243", "O -1.811 0.887 -1.456", "O -1.370 1.880 1.052", "O 1.092 -1.097 0.164", "H 1.184 0.082 0.283", "H -0.096 -0.795 2.241", "H -1.208 -2.790 2.205", "H 1.002 -2.988 1.649", "H -1.633 -0.076 -1.377", "H -0.966 1.239 -1.813", "H -1.589 2.824 1.045", "H 0.334 1.585 0.758", "H -1.644 1.545 0.160", "H 0.046 -1.442 -1.105", "H 1.981 -1.482 0.128"], "intermediate 3": ["O -0.043 -1.018 -1.531", "Ge 0.778 -2.776 -1.021", "F 1.461 -2.040 0.581", "F -0.807 -3.250 -0.196", "Si -1.951 0.222 1.668", "O -0.483 0.514 0.429", "O 0.806 0.523 1.098", "O 2.407 1.814 -0.722", "O 1.613 0.470 -2.945", "O -3.449 -0.033 2.567", "H -0.288 -0.389 -0.733", "H -1.252 -1.015 2.127", "H -1.523 1.468 2.372", "H -2.700 0.279 0.377", "H 0.553 -0.476 -2.137", "H 2.173 2.754 -0.700", "H 1.836 1.390 -0.033", "H 1.173 1.071 -3.565", "H 1.927 1.044 -2.198", "H -3.321 -0.128 3.522", "H 1.090 -0.423 1.041"], "saddle 4": ["O -0.043 -0.995 -1.439", "Ge 0.779 -2.713 -0.989", "F 1.426 -2.029 0.666", "F -0.805 -3.268 -0.197", "Si -2.018 0.184 1.675", "O -0.434 0.539 0.395", "O 0.845 0.545 1.071", "O 2.487 1.773 -0.772", "O 1.570 0.493 -3.002", "O -3.491 -0.097 2.557", "H -0.272 -0.256 -0.566", "H -1.250 -1.022 2.084", "H -1.575 1.448 2.321", "H -2.699 0.228 0.355", "H 0.510 -0.481 -2.092", "H 2.309 2.725 -0.732", "H 1.911 1.374 -0.075", "H 1.097 1.116 -3.575", "H 1.923 1.043 -2.256", "H -3.379 -0.194 3.515", "H 1.110 -0.411 1.057"], "intermediate 4": ["O -0.331 -1.755 0.670", "Ge -1.488 -1.755 2.178", "F -2.908 -0.927 1.220", "F -0.839 -0.064 2.720", "Si 2.916 -0.338 -0.211", "O -1.185 0.026 -2.554", "O -0.018 0.875 -2.596", "O -2.442 1.139 -0.472", "O -0.189 1.914 0.971", "O 1.292 -0.071 -0.410", "H -0.144 -2.660 0.374", "H 3.308 -1.659 -0.764", "H 3.617 0.741 -0.942", "H 3.284 -0.295 1.227", "H -1.672 1.541 -0.003", "H -2.687 0.386 0.111", "H -0.415 1.283 1.688", "H 0.440 1.400 0.426", "H -1.715 0.429 -1.804", "H 0.646 -0.736 0.012", "H 0.529 0.527 -1.844"], "saddle 5": ["O 3.483 0.879 2.014", "Ge 2.087 0.049 1.091", "F 2.893 0.379 -0.556", "F 1.050 1.603 0.939", "Si -2.623 -0.438 1.267", "O -0.373 -1.839 -1.235", "O 0.627 -1.264 0.008", "O 0.973 0.188 -2.629", "O -0.727 1.852 -1.143", "O -2.349 -0.344 -0.362", "H -1.632 -0.947 -0.734", "H -1.670 0.410 2.026", "H -4.000 0.053 1.510", "H -2.496 -1.839 1.741", "H 1.735 0.208 -2.015", "H 0.060 -1.256 -1.908", "H 0.350 0.837 -2.226", "H -1.396 1.173 -0.909", "H -0.111 1.841 -0.380", "H 0.551 -2.038 0.600", "H 3.569 0.492 2.901"], "saddle 6": ["O -1.212 -1.326 -0.667", "Ge -1.695 -0.579 0.874", "F -3.206 -1.615 1.023", "F -0.919 -1.474 2.223", "Si -2.671 1.592 1.165", "O 0.273 0.464 1.044", "O 0.398 1.592 0.162", "O 0.640 0.127 -2.015", "O 2.355 -0.865 0.817", "O 2.860 -0.976 -1.585", "H -0.537 -0.807 -1.176", "H -1.866 2.365 2.134", "H -2.711 2.253 -0.159", "H -4.048 1.386 1.672", "H 0.477 1.157 -0.741", "H 0.531 0.420 -2.931", "H 1.573 -0.346 -1.929", "H 1.185 -0.097 0.945", "H 3.094 -0.426 1.262", "H 2.856 -1.904 -1.863", "H 2.623 -0.940 -0.255"], "intermediate 5": ["O -0.400 1.544 0.630", "Ge -1.130 -0.105 0.429", "F -1.871 0.435 -1.290", "F -0.167 -0.711 1.931", "Si -3.310 -0.704 1.199", "O -0.005 -1.272 -0.495", "O -0.050 -1.193 -1.943", "O 2.310 0.199 -2.392", "O 2.585 -0.443 1.986", "O 2.345 1.565 0.043", "H -0.788 2.154 -0.018", "H -3.260 -1.127 2.618", "H -4.189 0.479 1.041", "H -3.793 -1.816 0.346", "H -0.804 -0.570 -2.100", "H 3.017 -0.461 -2.453", "H 1.482 -0.327 -2.292", "H 2.636 0.263 1.302", "H 1.624 -0.619 2.037", "H 2.383 1.098 -0.824", "H 1.384 1.612 0.246"], "saddle 7": ["O -0.369 -2.124 -1.349", "Ge -1.612 -1.564 -0.182", "F -3.007 -2.308 -1.123", "F -1.643 -2.869 1.071", "Si -2.218 0.735 0.420", "O 0.879 -0.086 1.659", "O -0.443 -0.302 0.982", "O 1.482 2.568 0.845", "O 1.428 1.508 -1.780", "O 2.056 -0.945 -0.647", "H 0.746 -0.517 2.522", "H -2.482 1.059 1.843", "H -3.586 0.846 -0.203", "H -1.441 1.780 -0.287", "H 0.492 1.424 -2.017", "H 0.517 -1.753 -1.130", "H 1.463 2.309 -0.103", "H 1.686 0.611 -1.466", "H 1.846 -0.736 0.293", "H 2.929 -1.365 -0.648", "H 1.277 1.728 1.301"]}, "run_times": ["search by a learned potential (OrbMol-v2) plus a model of solvation, 3 runs (12 to 21 atoms): 128 to 1,536 s each on 16 vCPUs (AMD EPYC, Intel Xeon).", "convergence of saddles, with the descents to their ends, by B3LYP-D4 in C-PCM water, in PySCF, 12 runs (21 atoms): 243 to 2,647 s each on 8 vCPUs (AMD EPYC, Intel Xeon).", "relaxation of the lowest candidates by B3LYP-D4 in C-PCM water, in PySCF, 8 runs (21 atoms): 42 to 2,737 s each on 8 vCPUs (AMD EPYC, Intel Xeon).", "search by a learned potential (OrbMol-v2) plus a model of solvation, 2 runs (21 atoms): 235 to 337 s each on 32 vCPUs (AMD EPYC).", "vibrations by B3LYP-D4 in C-PCM water, in PySCF, 15 runs (21 atoms): 329 to 635 s each on 16 vCPUs (AMD EPYC, Intel Xeon).", "def2-TZVPD single points in PySCF, in four functionals in SMD water, and in ωB97M-V also in C-PCM and a vacuum, 25 runs (3 to 21 atoms): 18 to 807 s each on 4 vCPUs (AMD EPYC, Intel Xeon).", "search by a learned potential (OrbMol-v2) plus a model of solvation, 4 runs (3 to 10 atoms): 10 to 204 s each on 4 vCPUs (AMD EPYC).", "relaxation of the lowest candidates by B3LYP-D4 in C-PCM water, in PySCF, 6 runs (3 to 12 atoms): 17 to 192 s each on 4 vCPUs (AMD EPYC).", "vibrations by B3LYP-D4 in C-PCM water, in PySCF, 6 runs (3 to 12 atoms): 7 to 223 s each on 4 vCPUs (AMD EPYC, Intel Xeon).", "search by a learned potential (OrbMol-v2) plus a model of solvation, with no result as it stopped with an error: 42 s on 16 vCPUs (Intel Xeon)."]}